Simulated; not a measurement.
{"material": "Nb₃Ga on GaAs(110)", "family": "metallic compounds on III–V and II–VI semiconductors", "design": {"semiconductor": "GaAs", "face": "(110)", "contact": "Nb3Ga"}, "name": "Nb₃Ga on GaAs(110)", "semiconductor": "GaAs", "semiconductor_face": "(110)", "contact": "Nb3Ga", "contact_structure": "relaxed from COD 1522559", "contact_space_group": "Pm-3n", "spin": "none, so any magnetic order is left out", "terminating_element": null, "segregated_element": null, "method": "Periodic cells of alternating semiconductor and contact, each with two interfaces and its own orientation of the contact, which takes the strain. The learned potential PET-MAD chose each cell's endings and arrangement. Our DFT code then relaxed all but the semiconductor's middle in r²SCAN (PAW, 480 eV). A barrier joins r²SCAN's Fermi level to the bulk's HSE06 band edges through the electrostatic potential in that middle, with spin–orbit coupling in the valence edge. It and the interface energy are means of the cell's two interfaces. The interface energy is against the bulk semiconductor and the strained contact, whose strain energy is the learned potential's, at the chemical potentials given, and against the pure element for any added atoms. A relaxation has settled once its forces are under 0.12 eV/Å and the next step promises under 0.03 eV, or once they are under 0.35 eV/Å and two steps have gained under 0.03 eV.", "check_against_measurements": {"summary": "This method failed its comparison with measurements on such contacts. Against 47 published barriers of cleanly laid contacts on III–V crystals, nearly all pure metals and two on an antimony-covered face, it was 0.30 eV off (root mean square), and 0.19 eV too low on average. The difference between two contacts on one crystal was 0.22 eV off, which is worse than the 0.17 eV of predicting none, though the difference between two semiconductors under one metal did beat that. These compounds, the ordered alloys and interface energies are unchecked. So these values are this method's, and aren't known to be a real contact's.", "properties": {}}, "notes": ["with one cell, the barrier is that of the arrangement found, and another search could give a different one", "arsenic's chemical potential is against its layers as r²SCAN relaxed them, which lie much further apart than in grey arsenic", "every interface is clean and at 0 K; the search lets the outer 3 to 4 Å of each crystal mix, which for a reactive metal can take up most or all of the contact, as that may be only 11 Å thick", "the search is short and can miss the lowest arrangement, and the barriers have no image lowering or band bending", "the k-mesh is shifted to leave out the zone's centre, so states at a band's very edge aren't sampled; a negative barrier means that the Fermi level lies in the band, and its size is rough", "VASP supplied the band edges' small steps from the k-mesh to the true extrema, and the spin–orbit shift"], "electron_barrier_eV": 0.37, "hole_barrier_eV": 0.85, "hse06_band_gap_eV": 1.23, "interface_energy_J_per_m2": 0.46, "values_are": "means over the cells", "cells_without_a_result": 0, "barrier_standard_error_eV": 0.14, "barrier_standard_error_is": "from the 0.14 eV by which such a contact's cells usually scatter", "chemical_potentials_against_the_elements_eV": {"Ga": -0.45, "As": -0.45, "Nb": -0.16}, "cells": [{"contact_face": "(110)", "contact_strains_percent": [-4.9, -4.9], "area_angstrom2": 68.2, "formula": "As42Ga52Nb45", "electron_barrier_eV": 0.37, "hole_barrier_eV": 0.85, "interface_energy_J_per_m2": 0.46, "k_mesh": [4, 4, 1], "largest_force_eV_per_angstrom": 0.073, "relaxation_settled": true, "thickest_mixed_layer_angstrom": 1.0, "contact_atoms": 57, "contact_atoms_over_3.6_angstrom_from_the_semiconductors": 34, "structure_from_the_learned_potential": {"lattice_angstrom": [[4.01, 5.671, 0.0], [-8.019, 5.671, 0.0], [-0.891, 1.742, 41.012]], "species": ["Nb", "Nb", "Nb", "Nb", "Ga", "Ga", "Ga", "Ga", "Nb", "Nb", "Nb", "Nb", "Nb", "Nb", "Nb", "As", "Ga", "Ga", "As", "Nb", "Nb", "As", "Ga", "Ga", "As", "As", "Ga", "Ga", "As", "As", "As", "As", "Ga", "Ga", "Ga", "Ga", "Ga", "Ga", "As", "As", "As", "Ga", "As", "Ga", "As", "Ga", "As", "Ga", "As", "Ga", "As", "Ga", "As", "Ga", "As", "Ga", "As", "Ga", "As", "Ga", "As", "Ga", "As", "Ga", "As", "Ga", "As", "Ga", "As", "Ga", "As", "Ga", "As", "Ga", "As", "Ga", "As", "Ga", "As", "Ga", "As", "Ga", "As", "As", "As", "As", "Ga", "Ga", "Ga", "Ga", "Ga", "Ga", "As", "As", "As", "Ga", "As", "As", "As", "Nb", "Nb", "Nb", "Nb", "Nb", "Nb", "Nb", "Nb", "Nb", "Nb", "Nb", "Nb", "Ga", "Ga", "Ga", "Ga", "Nb", "Nb", "Nb", "Nb", "Nb", "Nb", "Nb", "Nb", "Nb", "Nb", "Nb", "Nb", "Ga", "Ga", "Ga", "Ga", "Nb", "Nb", "Nb", "Nb", "Nb", "Nb", "Nb", "Nb"], "cartesian_positions_angstrom": [[0.588, 2.205, -18.627], [-6.538, 5.107, -18.618], [-3.444, 5.092, -18.543], [-2.522, 2.165, -18.504], [2.895, 5.663, -17.806], [-4.866, 7.271, -17.825], [-1.011, 8.649, -17.751], [-0.955, 4.285, -17.655], [-3.549, 9.388, -16.578], [1.589, 3.543, -16.476], [0.454, 6.496, -16.398], [-2.506, 6.388, -16.382], [-5.263, 5.457, -15.927], [-0.602, 1.766, -15.915], [-2.979, 3.55, -15.874], [-1.367, 8.461, -15.161], [-0.702, 4.52, -15.012], [-3.626, 11.001, -14.461], [-6.36, 7.501, -14.334], [-3.84, 8.174, -14.225], [1.869, 4.781, -14.128], [1.594, 7.308, -14.042], [-3.313, 5.53, -13.925], [-2.03, 8.334, -12.251], [-4.168, 10.029, -12.172], [-0.048, 4.36, -12.149], [-6.182, 8.474, -11.957], [-2.051, 2.901, -11.942], [-4.062, 4.264, -11.97], [-1.992, 7.128, -10.067], [2.018, 7.075, -10.019], [-5.999, 7.05, -10.01], [-0.009, 5.683, -10.053], [-4.01, 11.33, -10.007], [-3.955, 5.67, -9.994], [-1.984, 8.492, -8.026], [-1.998, 2.832, -8.005], [-6.038, 8.518, -8.008], [-0.009, 4.264, -8.043], [-4.001, 9.895, -8.031], [-4.004, 4.252, -8.008], [-4.01, 5.671, -6.015], [-2.005, 7.088, -6.015], [0.0, 0.0, -6.015], [-6.015, 7.088, -6.015], [0.0, 5.671, -6.015], [-2.005, 1.418, -6.015], [-2.005, 8.506, -4.01], [-4.01, 4.253, -4.01], [2.005, 2.835, -4.01], [-4.01, 9.924, -4.01], [-2.005, 2.835, -4.01], [0.0, 4.253, -4.01], [-4.01, 5.671, -2.005], [-2.005, 7.088, -2.005], [0.0, 0.0, -2.005], [-6.015, 7.088, -2.005], [0.0, 5.671, -2.005], [-2.005, 1.418, -2.005], [-2.005, 8.506, 0.0], [-4.01, 4.253, 0.0], [2.005, 2.835, 0.0], [-4.01, 9.924, 0.0], [-2.005, 2.835, 0.0], [0.0, 4.253, 0.0], [-4.01, 5.671, 2.005], [-2.005, 7.088, 2.005], [0.0, 0.0, 2.005], [-6.015, 7.088, 2.005], [0.0, 5.671, 2.005], [-2.005, 1.418, 2.005], [-2.005, 8.506, 4.01], [-4.01, 4.253, 4.01], [2.005, 2.835, 4.01], [-4.01, 9.924, 4.01], [-2.005, 2.835, 4.01], [0.0, 4.253, 4.01], [-4.01, 5.671, 6.015], [-2.005, 7.088, 6.015], [0.0, 0.0, 6.015], [-6.015, 7.088, 6.015], [0.0, 5.671, 6.015], [-2.005, 1.418, 6.015], [-4.059, 4.209, 7.997], [-3.976, 9.927, 8.03], [0.003, 4.278, 8.047], [-2.022, 2.88, 7.988], [-5.978, 8.542, 8.005], [-2.027, 8.464, 8.036], [0.034, 0.314, 9.726], [0.066, 5.842, 9.945], [-4.073, 5.484, 10.058], [2.042, 7.302, 10.059], [-2.136, 7.021, 10.099], [-5.921, 7.267, 10.152], [-3.725, 7.746, 12.083], [0.148, 4.574, 12.132], [-3.875, 3.286, 12.217], [0.026, 0.303, 12.297], [-5.427, 5.358, 12.516], [-2.318, 5.487, 12.599], [-1.493, 2.419, 12.649], [-6.31, 8.244, 12.675], [0.114, 6.788, 13.912], [-1.805, 8.277, 13.969], [2.081, 5.344, 13.978], [-3.878, 9.62, 13.988], [-4.406, 6.712, 14.562], [-0.441, 3.894, 14.705], [-3.305, 4.047, 14.717], [0.659, 1.196, 14.742], [-1.888, 1.827, 15.763], [-1.87, 6.097, 15.742], [2.124, 3.234, 15.764], [-5.877, 4.69, 15.791], [-0.372, 8.229, 16.71], [3.64, 5.383, 16.706], [0.603, 5.362, 16.712], [-3.391, 8.178, 16.675], [-1.888, 3.962, 17.627], [-5.875, 6.791, 17.625], [0.121, 2.535, 17.626], [-3.873, 5.378, 17.635], [-1.392, 6.776, 18.575], [2.634, 3.943, 18.578], [1.627, 6.804, 18.593], [-2.366, 9.639, 18.574], [0.114, 4.656, 19.534], [-3.859, 7.503, 19.562], [-3.902, 3.248, 19.572], [0.144, 0.426, 19.53], [-2.394, 5.359, 20.599], [1.657, 2.542, 20.506], [-1.401, 2.545, 20.513], [-5.367, 5.393, 20.572], [0.064, 6.737, 21.476], [-3.825, 9.675, 21.443], [2.135, 5.385, 21.381], [-1.879, 8.205, 21.514]]}, "structure_relaxed_in_r2scan": {"lattice_angstrom": [[4.01, 5.671, 0.0], [-8.019, 5.671, 0.0], [-0.884, 1.72, 41.028]], "species": ["Nb", "Nb", "Nb", "Nb", "Ga", "Ga", "Ga", "Ga", "Nb", "Nb", "Nb", "Nb", "Nb", "Nb", "Nb", "As", "Ga", "Ga", "As", "Nb", "Nb", "As", "Ga", "Ga", "As", "As", "Ga", "Ga", "As", "As", "As", "As", "Ga", "Ga", "Ga", "Ga", "Ga", "Ga", "As", "As", "As", "Ga", "As", "Ga", "As", "Ga", "As", "Ga", "As", "Ga", "As", "Ga", "As", "Ga", "As", "Ga", "As", "Ga", "As", "Ga", "As", "Ga", "As", "Ga", "As", "Ga", "As", "Ga", "As", "Ga", "As", "Ga", "As", "Ga", "As", "Ga", "As", "Ga", "As", "Ga", "As", "Ga", "As", "As", "As", "As", "Ga", "Ga", "Ga", "Ga", "Ga", "Ga", "As", "As", "As", "Ga", "As", "As", "As", "Nb", "Nb", "Nb", "Nb", "Nb", "Nb", "Nb", "Nb", "Nb", "Nb", "Nb", "Nb", "Ga", "Ga", "Ga", "Ga", "Nb", "Nb", "Nb", "Nb", "Nb", "Nb", "Nb", "Nb", "Nb", "Nb", "Nb", "Nb", "Ga", "Ga", "Ga", "Ga", "Nb", "Nb", "Nb", "Nb", "Nb", "Nb", "Nb", "Nb"], "cartesian_positions_angstrom": [[0.542, 2.243, -18.6], [-6.507, 5.176, -18.581], [-3.484, 5.14, -18.552], [-2.532, 2.204, -18.523], [2.89, 5.714, -17.825], [-4.892, 7.344, -17.816], [-1.038, 8.69, -17.72], [-1.003, 4.316, -17.6], [-3.564, 9.434, -16.552], [1.568, 3.608, -16.432], [0.416, 6.555, -16.368], [-2.53, 6.422, -16.361], [-5.301, 5.474, -15.937], [-0.581, 1.831, -15.913], [-3.018, 3.599, -15.865], [-1.406, 8.502, -15.125], [-0.743, 4.588, -14.943], [-3.652, 11.057, -14.424], [-6.359, 7.524, -14.353], [-3.894, 8.216, -14.202], [1.838, 4.827, -14.144], [1.626, 7.378, -14.068], [-3.331, 5.594, -13.872], [-2.065, 8.266, -12.232], [-4.153, 10.063, -12.146], [-0.038, 4.347, -12.146], [-6.126, 8.491, -11.96], [-2.059, 2.896, -11.944], [-4.092, 4.239, -11.97], [-1.992, 7.097, -10.035], [2.024, 7.07, -10.011], [-5.985, 7.062, -10.004], [0.008, 5.671, -10.059], [-3.989, 11.347, -9.991], [-3.969, 5.645, -10.007], [-1.984, 8.491, -8.024], [-1.999, 2.828, -8.012], [-6.032, 8.518, -8.014], [-0.006, 4.265, -8.035], [-3.998, 9.9, -8.019], [-4.002, 4.252, -7.999], [-4.01, 5.671, -6.015], [-2.005, 7.088, -6.015], [0.0, 0.0, -6.015], [-6.015, 7.088, -6.015], [0.0, 5.671, -6.015], [-2.005, 1.418, -6.015], [-2.005, 8.506, -4.01], [-4.01, 4.253, -4.01], [2.005, 2.835, -4.01], [-4.01, 9.924, -4.01], [-2.005, 2.835, -4.01], [0.0, 4.253, -4.01], [-4.01, 5.671, -2.005], [-2.005, 7.088, -2.005], [0.0, 0.0, -2.005], [-6.015, 7.088, -2.005], [0.0, 5.671, -2.005], [-2.005, 1.418, -2.005], [-2.005, 8.506, 0.0], [-4.01, 4.253, 0.0], [2.005, 2.835, 0.0], [-4.01, 9.924, 0.0], [-2.005, 2.835, 0.0], [0.0, 4.253, 0.0], [-4.01, 5.671, 2.005], [-2.005, 7.088, 2.005], [0.0, 0.0, 2.005], [-6.015, 7.088, 2.005], [0.0, 5.671, 2.005], [-2.005, 1.418, 2.005], [-2.005, 8.506, 4.01], [-4.01, 4.253, 4.01], [2.005, 2.835, 4.01], [-4.01, 9.924, 4.01], [-2.005, 2.835, 4.01], [0.0, 4.253, 4.01], [-4.01, 5.671, 6.015], [-2.005, 7.088, 6.015], [0.0, 0.0, 6.015], [-6.015, 7.088, 6.015], [0.0, 5.671, 6.015], [-2.005, 1.418, 6.015], [-4.059, 4.204, 7.978], [-3.969, 9.931, 8.022], [0.006, 4.269, 8.033], [-2.017, 2.872, 7.99], [-5.969, 8.546, 8.0], [-2.031, 8.46, 8.027], [0.036, 0.304, 9.763], [0.043, 5.817, 9.965], [-4.111, 5.519, 10.01], [2.022, 7.266, 10.034], [-2.148, 7.001, 10.065], [-5.955, 7.304, 10.149], [-3.661, 7.761, 12.05], [0.156, 4.528, 12.126], [-3.915, 3.278, 12.219], [0.073, 0.372, 12.333], [-5.402, 5.395, 12.412], [-2.311, 5.425, 12.502], [-1.548, 2.397, 12.625], [-6.246, 8.266, 12.674], [0.075, 6.757, 13.843], [-1.816, 8.314, 14.023], [2.083, 5.384, 13.987], [-3.89, 9.611, 13.953], [-4.372, 6.754, 14.545], [-0.414, 3.908, 14.692], [-3.322, 4.103, 14.688], [0.662, 1.224, 14.764], [-1.917, 1.872, 15.747], [-1.846, 6.121, 15.788], [2.156, 3.26, 15.792], [-5.89, 4.747, 15.818], [-0.391, 8.294, 16.706], [3.622, 5.446, 16.742], [0.615, 5.388, 16.717], [-3.376, 8.216, 16.726], [-1.928, 3.968, 17.71], [-5.881, 6.805, 17.737], [0.128, 2.6, 17.546], [-3.844, 5.459, 17.583], [-1.379, 6.791, 18.569], [2.677, 3.97, 18.597], [1.622, 6.84, 18.588], [-2.352, 9.677, 18.595], [0.114, 4.677, 19.534], [-3.858, 7.544, 19.601], [-3.912, 3.256, 19.598], [0.151, 0.472, 19.537], [-2.409, 5.412, 20.608], [1.627, 2.597, 20.516], [-1.405, 2.57, 20.524], [-5.365, 5.412, 20.608], [-0.002, 6.668, 21.554], [-3.823, 9.717, 21.487], [2.163, 5.461, 21.32], [-1.865, 8.246, 21.544]]}}], "notes_on_the_results": {"notes": ["the chemical potentials given are in the middle of the range that the two crystals allow; the search could add or remove atoms at those, as if from a reservoir, and the interface energy includes what that gained; had the two crystals been their only source, with pure elements left over, the same cells would give about 0.7 J/m², or less if those elements reacted in turn", "the calculated gap is 0.2 to 0.4 eV narrower than the measured one"]}, "run_times": ["structure search with the learned potential PET-MAD (139 atoms): 481 s on 16 vCPUs (Intel Xeon).", "r²SCAN relaxation in our DFT code (139 atoms): 544 s on 16 vCPUs (AMD EPYC).", "r²SCAN single point in our DFT code (139 atoms): 410 s on 60 vCPUs (AMD EPYC)."]}